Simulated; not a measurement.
{"formula": "C15H15CuNO5", "space_group": "P2_1", "property": "magnetic ground state among collinear orders", "method": {"name": "r²SCAN+rVV10", "program": "dft", "known_error": "On insulators without a U in our tests, it told rightly whether a magnet has a net moment or is an antiferromagnet in 124 of 135, missed measured ordered moments by 0.4 μB on average, and gave an order to 9 of 22 that really have none. Its competing phases and elements may have used any of our builds. Put on one zero, their energies agreed within 0.13 meV per atom in nine of ten, but about one magnetic run in fifty ended in another state."}, "notes": ["The moments are spins alone, and a site's is that within a sphere whose radius is about 0.4 of its atom's shortest bond.", "A label such as O2 counts that element's sites, in the structure's order.", "r²SCAN binds monovalent Cu in oxides too weakly against divalent Cu and the metal, by about 0.1 eV for each Cu atom in our test against measurement. So it makes Cu₂O unstable against CuO and Cu, though the real one is stable.", "This is the lowest state found from 11 collinear starts.", "Without a U, the gap in r²SCAN+rVV10 of a compound with moments on an open d shell can be several times too narrow."], "caution": "Some of these results are doubtful; see the notes after them.", "structure": {"cell": {"a": 5.654, "b": 9.324, "c": 12.788, "beta": 91.86}, "sites": [["N", "2a", 0.0667, 0.0024, 0.1987], ["H", "2a", 0.0278, 0.0484, 0.4516], ["H", "2a", -0.0002, 0.4533, 0.0836], ["H", "2a", 0.1069, 0.7975, 0.1385], ["H", "2a", 0.1825, 0.0845, 0.9197], ["H", "2a", 0.1425, 0.8183, 0.6209], ["H", "2a", 0.3026, 0.518, 0.4264], ["H", "2a", 0.2611, 0.8545, 0.9817], ["H", "2a", 0.3114, 0.6625, 0.265], ["H", "2a", 0.3463, 0.2246, 0.4932], ["H", "2a", 0.3285, 0.9525, 0.3065], ["H", "2a", 0.3413, 0.3624, 0.6578], ["H", "2a", 0.2588, 0.0198, 0.7399], ["H", "2a", 0.3964, 0.4969, 0.1388], ["H", "2a", 0.4325, 0.7349, 0.0327], ["H", "2a", 0.3808, 0.5961, 0.6255], ["Cu", "2a", 0.0987, 0.6259, 0.8969], ["C", "2a", 0.0131, 0.353, 0.809], ["C", "2a", 0.0145, 0.2718, 0.7073], ["C", "2a", 0.0225, 0.1121, 0.5225], ["C", "2a", 0.1625, 0.5951, 0.4096], ["C", "2a", 0.1673, 0.6758, 0.3181], ["C", "2a", 0.2019, 0.2105, 0.546], ["C", "2a", 0.1978, 0.2892, 0.638], ["C", "2a", 0.2504, 0.0356, 0.2558], ["C", "2a", 0.2514, 0.3505, 0.8692], ["C", "2a", 0.2985, 0.287, 0.1901], ["C", "2a", 0.2971, 0.8092, 0.6727], ["C", "2a", 0.3671, 0.1712, 0.2576], ["C", "2a", 0.3632, 0.9222, 0.7399], ["C", "2a", 0.442, 0.4111, 0.1931], ["C", "2a", 0.4305, 0.6858, 0.6756], ["O", "2a", 0.1008, 0.0139, 0.9622], ["O", "2a", 0.1149, 0.2839, 0.1257], ["O", "2a", 0.2854, 0.7505, 0.9894], ["O", "2a", 0.3275, 0.4662, 0.9093], ["O", "2a", 0.3545, 0.2318, 0.8782]], "relaxed_in": "r²SCAN+rVV10", "starting_structure": "a measured one from the Crystallography Open Database"}, "values": {"magnetic_order": "ferromagnetic", "kind_of_order_is_decided_in_this_method": false, "net_moment_μB_per_formula_unit": 1.0, "magnetisation_T": 0.035, "site_moments_μB": {"N": 0.06, "Cu": 0.67, "O2": 0.07, "O4": 0.05}}, "ground_state": {"method": "r²SCAN+rVV10", "program": "dft", "energy_above_hull_meV_per_atom": 181}, "notes_on_the_results": {"notes": ["The lowest orders that were compared lie within 1 meV per magnetic atom of each other, so in this method the crystal would order only below about 10 K, if at all, unless other pairs of spins couple more strongly.", "Its volume ends 7% smaller than in the measured structure from which it began. The calculation leaves out thermal and zero-point expansion.", "The magnetic order is undecided, since the lowest states are too close to rank with confidence. One of them has opposed spins and no net moment, and the values are for another."]}}